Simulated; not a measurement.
{"formula": "Mn2SiO4", "space_group": "Pnma", "property": "the elastic constants, and the bulk, shear and Young's moduli", "method": {"name": "small strains, starting from the crystal as relaxed in r²SCAN+D3", "program": "our DFT code", "run_in": "r²SCAN+D3", "as_run": ["Our DFT code strained the relaxed crystal, in r²SCAN+D3."], "in_general": "The cell is strained slightly along each independent direction, its atoms are relaxed, and the elastic constants are read from the stresses, in the ground state's own method and magnetic order. The moduli are Hill's means for a dense polycrystal at 0 K. They say how a perfect crystal gives at first, and nothing of when it yields or breaks. Our DFT code, VASP or ABINIT gives the forces and stresses, and our own scripts fit the constants to them. Outside our DFT code they also relax the atoms, and they correct VASP's stress for its cutoff."}, "notes": ["Our DFT code strained the relaxed crystal, in r²SCAN+D3."], "caution": "Some of these results are doubtful; see the notes after them.", "structure": {"cell": {"a": 10.467, "b": 6.238, "c": 4.884}, "sites": [["Mn", "4a", 0, 0, 0], ["Mn", "4c", 0.2183, 0.25, 0.4841], ["Si", "4c", 0.4025, 0.25, 0.927], ["O", "4c", 0.0475, 0.25, 0.7108], ["O", "4c", 0.406, 0.25, 0.2583], ["O", "8d", 0.1653, 0.5404, 0.2862]], "relaxed_in": "r²SCAN+D3", "starting_structure": "a measured one from the Crystallography Open Database"}, "values": {"bulk_modulus_in_GPa": null, "shear_modulus_in_GPa": null, "Young's_modulus_in_GPa": null}, "notes_on_the_results": {"notes": ["Stiffness: no reliable result. The energy jumps in a strained cell, as it does where the electrons end in another state, so the stresses give no reliable elastic constants.", "A linear fit to the stresses all the same gives, in GPa, C₁₁ = 208, C₁₂ = 146, C₁₃ = 136, C₂₂ = 262, C₂₃ = 142, C₃₃ = 297, C₄₄ = 51.8, C₅₅ = 49.7, C₆₆ = 38.3 (atoms relaxed under strains of about 1%, x along a and y in the plane of a and b). Hill's mean of those gives a bulk modulus of 177 GPa and a shear modulus of 49.6 GPa. These numbers may be far off, and don't count as results."], "on_the_method": {"caveats": ["D3's coefficients change steeply with this crystal's size, which may have given it a false cell, energy, modulus or magnetic order."]}}, "run_times": {"this_calculation": ["Our DFT code, r²SCAN+D3 relaxation in a fixed cell for the elastic constants, 8 runs (28 atoms, 60 k-points, spin-polarised): from 48 s (4 steps) to 13 min (19 steps) on 16 vCPUs (AMD EPYC), summing to 36 min.", "Our DFT code, r²SCAN+D3 relaxation in a fixed cell for the elastic constants (28 atoms, 60 k-points, spin-polarised, 25 steps): 27 min on 32 vCPUs (Intel Xeon).", "Together these used 24 vCPU-hours."]}}